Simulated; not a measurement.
{"film": "amorphous Ga–Zn oxide (Ga:Zn = 2:1)", "defect": "an oxygen vacancy", "method": "Plane-wave PAW DFT in VASP 6.6.1, with the potentials In_d, Ga_d_GW, Zn, O and H, at 450 eV, in a periodic amorphous cell of about 72 metal atoms, made self-consistent at the one k-point (¼, ¼, ¼). Each run begins with a rough one in PBEsol, which in a charged cell gives a BRMIX warning, as it starts from neutral atoms. Every run is a single point at a structure that r²SCAN relaxed in our DFT code, in a cell that a learned potential had quenched. A defect's structure is a minimum from a search about one site. It needn't be the lowest there, nor its charge the stable one. The cell has one defect for about 100 O, and a uniform background cancels any charge. Its O are matched to the perfect film's by the least movement, which also names any vacant site, and a distance from the defect is from the nearest of that site and its H. r²SCAN and LAK are meta-GGAs, and HSE06 is a screened hybrid. A hyperfine coupling, as ESR or ENDOR sees it, is between the cell's one unpaired electron and a nucleus, with the atoms at rest, scalar relativity and no spin–orbit coupling. It has an isotropic (Fermi contact) part and a dipolar one, and its principal values include both. The core's polarisation is included for O, and left out for the metals. The nuclear g-factors are 5.586 for ¹H, −0.758 for ¹⁷O, 1.231 for ¹¹⁵In, 1.344 for ⁶⁹Ga and 0.350 for ⁶⁷Zn, from PySCF's table. An atom's spin is that within its own sphere, so the atoms' spins add up to less than one, and H's small sphere holds only about 37% of a neutral H atom's. The spread is the share of the atoms over which the spin lies, by the participation ratio of their spins' sizes. The pattern's standard deviation is that in field of all the ESR lines together, resolved splittings included, from the couplings of all the cell's In, Ga and H, taken as those isotopes, over all directions, at a g of 2 and in a much greater field. It isn't one line's width, and where one nucleus gives most of it, ESR may see separate lines. In, Ga and Zn count as bonded to O within 2.65, 2.35 and 2.5 Å, and to H within 2.45, 2.2 and 2.25, and H to O within 1.3.", "film's_making": "The film is modelled by 8 cubic, periodic and stoichiometric cells of 168 atoms, with no surface and no hydrogen of their own. A learned potential cooled each from a melt, at 10 K/ps from 1,900 to 700 K, at no pressure. r²SCAN relaxed the cells to zero pressure, though a cube keeps a shear stress of about 1 GPa, and aged them: it put a vacancy (neutral, and +2) or a proton at each O, or a hydride beside each metal atom, relaxed, undid that and relaxed again, and kept any form that was over 0.04 eV lower with no O–O or metal–metal bond. A wider search can still find lower ones. A sputtered or ALD film isn't made so, and its structure may differ.", "known_errors": "Such a form is almost never the stable one, and many sites have none. Of about 2,100, 99% lay over the mean of the two neighbouring charges in HSE06, and a neutral H atom by 1.7 to 3.2 eV. In eight small radicals in r²SCAN, each element's largest principal values were on average within 3% of those of PySCF with all electrons. In another, whose spin lies in a p orbital of O, r²SCAN's isotropic part there was 50% too large, and HSE06's 4%. At a Zn with spin in its d shell, the core's term that is left out can exceed the isotropic coupling. In six defects' cells in r²SCAN, four k-points moved the largest isotropic coupling by at most 3%, though in three the gap closed, so a larger cell, which wasn't tried, might not hold the electron so. LAK's and HSE06's values are at r²SCAN's structure, and would differ at their own. No second code has repeated a film.", "lab_check": "Against the largest principal values at ten nuclei, of interstitial Zn in ZnSe, H in CaF₂, muonium in MgO and the radicals ZnH, GaO and InO, HSE06's median miss was 5%, with eight within 30%, which passes our bars of 15% and three quarters. r²SCAN's was 5%, and LAK's 6%. But the only Ga and In among them, in GaO and InO, were 46 and 68% too small in HSE06, 30 and 44% in r²SCAN, and 10 and 12% in LAK. We found no measured coupling of a vacancy, or in a film.", "series": "Hyperfine couplings: oxygen vacancies in amorphous Ga–Zn oxide (Ga:Zn = 2:1)", "cell": {"name": "cell 8, site 77", "atoms_with_no_defect": "Ga48 Zn24 O96", "side_Å": 12.94, "film's_density_g/cm³": 5.08}, "charge": "+1", "metals_about_the_vacant_site_in_the_perfect_film": "Ga2Zn", "atoms_within_4_Å_of_the_defect_or_described_below,_by_their_numbers_in_this_cell,_xyz_in_Å": "the vacant site: 0.00 0.00 0.00; Ga 22: -0.61 0.52 -1.67; Zn 59: 2.18 0.39 -1.20; O 164: 0.97 1.46 -2.27; O 161: -1.02 -1.08 -2.47; Zn 54: 1.10 -2.03 1.83; O 118: -2.88 -0.03 1.01; O 130: -0.72 -2.35 1.89; Ga 3: -1.95 -0.96 2.32; O 124: 3.06 0.80 0.41; O 115: -1.39 2.90 0.58; O 162: -2.04 1.66 -2.02; O 92: 1.40 -0.52 2.96; Ga 42: -2.86 1.84 0.96; O 89: 2.88 -1.32 -1.76; Ga 7: -1.94 -2.52 -1.81; Zn 51: 2.84 0.52 2.35; O 86: -1.25 0.18 3.54; O 144: -0.62 -3.63 -1.20; Zn 64: -1.33 3.43 -1.26; O 158: 2.84 -2.36 1.24; O 150: -3.14 -2.39 -0.42; Ga 4: 0.92 2.90 -3.48; Ga 13: -3.58 1.30 -3.04", "electrons": "one more than O²⁻, OH⁻, H⁻ and H₂ need", "spin's_spread": {"r²SCAN": 0.027, "LAK": 0.028, "HSE06": 0.024}, "atom_with_the_most_spin_in_its_sphere": {"r²SCAN": "Ga 22", "LAK": "Ga 22", "HSE06": "Ga 22"}, "nuclei,_which_are_any_H_and_the_atoms_with_the_most_spin_or_contact_density": [{"nucleus": "⁶⁹Ga of atom 22", "neighbours": "O at 1.83, 1.85 and 1.94 Å; nearest metal Zn at 2.84 Å", "from_the_defect_Å": 1.85, "in_the_perfect_film": "O at 1.82, 1.83, 1.87 and 1.91 Å; nearest metal Zn at 2.72 Å", "moved_from_there_Å": 0.12, "spin_in_s,_p_and_d": {"r²SCAN": "0.141 0.106 0.005", "LAK": "0.142 0.102 0.003", "HSE06": "0.147 0.108 0.008"}, "isotropic_coupling_MHz": {"r²SCAN": 2771, "LAK": 2819, "HSE06": 2857}, "principal_values_MHz": {"r²SCAN": [2702, 2703, 2908], "LAK": [2747, 2748, 2961], "HSE06": [2786, 2787, 3000]}}, {"nucleus": "¹⁷O of atom 161", "neighbours_(and_how_many_O_each_metal_has)": "Ga at 1.83 Å (4 O), Ga at 1.83 Å (3 O), Zn at 1.97 Å (4 O)", "from_the_defect_Å": 2.88, "in_the_perfect_film": "Ga at 1.82 Å (4 O), Ga at 1.83 Å (4 O), Zn at 1.97 Å (4 O)", "moved_from_there_Å": 0.09, "spin_in_s,_p_and_d": {"r²SCAN": "0.008 0.068 0.000", "LAK": "0.008 0.073 0.000", "HSE06": "0.009 0.064 0.000"}, "isotropic_coupling_MHz": {"r²SCAN": -76, "LAK": -76, "HSE06": -76}, "principal_values_MHz": {"r²SCAN": [-62, -62, -104], "LAK": [-62, -63, -104], "HSE06": [-62, -63, -103]}}, {"nucleus": "¹⁷O of atom 164", "neighbours_(and_how_many_O_each_metal_has)": "Ga at 1.87 Å (4 O), Ga at 1.94 Å (3 O), Zn at 1.94 Å (3 O)", "from_the_defect_Å": 2.87, "in_the_perfect_film": "Ga at 1.87 Å (4 O), Ga at 1.91 Å (4 O), Zn at 2.02 Å (4 O)", "moved_from_there_Å": 0.15, "spin_in_s,_p_and_d": {"r²SCAN": "0.017 0.053 0.000", "LAK": "0.016 0.056 0.000", "HSE06": "0.018 0.052 0.000"}, "isotropic_coupling_MHz": {"r²SCAN": -156, "LAK": -151, "HSE06": -160}, "principal_values_MHz": {"r²SCAN": [-145, -146, -177], "LAK": [-141, -142, -171], "HSE06": [-148, -150, -182]}}, {"nucleus": "⁶⁹Ga of atom 4", "neighbours": "O at 1.83, 1.86, 1.87 and 1.88 Å; nearest metal Zn at 3.02 Å", "from_the_defect_Å": 4.62, "in_the_perfect_film": "O at 1.85, 1.86, 1.87 and 1.90 Å; nearest metal Zn at 2.98 Å", "moved_from_there_Å": 0.12, "spin_in_s,_p_and_d": {"r²SCAN": "0.013 0.011 0.001", "LAK": "0.012 0.011 0.001", "HSE06": "0.012 0.011 0.001"}, "isotropic_coupling_MHz": {"r²SCAN": 261, "LAK": 236, "HSE06": 236}, "principal_values_MHz": {"r²SCAN": [253, 253, 275], "LAK": [228, 229, 251], "HSE06": [228, 229, 251]}}, {"nucleus": "⁶⁷Zn of atom 59", "neighbours": "O at 1.88, 1.93 and 1.94 Å; nearest metal Ga at 2.84 Å", "from_the_defect_Å": 2.52, "in_the_perfect_film": "O at 1.88, 2.00, 2.02 and 2.09 Å; nearest metal Ga at 2.72 Å", "moved_from_there_Å": 0.47, "spin_in_s,_p_and_d": {"r²SCAN": "0.006 0.007 0.009", "LAK": "0.004 0.006 0.011", "HSE06": "0.007 0.007 0.008"}, "isotropic_coupling_MHz": {"r²SCAN": 25.3, "LAK": 16.7, "HSE06": 27.9}, "principal_values_MHz": {"r²SCAN": [22.2, 23.3, 30.5], "LAK": [13.3, 14.5, 22.4], "HSE06": [24.8, 25.9, 32.9]}}, {"nucleus": "⁶⁹Ga of atom 13", "neighbours": "O at 1.84, 1.89, 1.91 and 1.94 Å; nearest metal Zn at 2.98 Å", "from_the_defect_Å": 4.87, "in_the_perfect_film": "O at 1.84, 1.88, 1.93 and 1.95 Å; nearest metal Zn at 2.97 Å", "moved_from_there_Å": 0.04, "spin_in_s,_p_and_d": {"r²SCAN": "0.003 0.003 0.001", "LAK": "0.003 0.003 0.001", "HSE06": "0.003 0.003 0.001"}, "isotropic_coupling_MHz": {"r²SCAN": 64.6, "LAK": 56.2, "HSE06": 58.9}, "principal_values_MHz": {"r²SCAN": [62.2, 62.6, 68.9], "LAK": [53.8, 54.2, 60.7], "HSE06": [56.5, 56.8, 63.3]}}], "ESR_pattern's_standard_deviation_mT": {"whole": {"r²SCAN": 111.3, "LAK": 113.1, "HSE06": 114.6}, "without_the_nucleus_that_adds_most": {"r²SCAN": 10.8, "LAK": 9.8, "HSE06": 9.8}}, "run_times": ["r²SCAN single point with spin, and hyperfine couplings, in VASP (167 atoms): 1,705 s on 16 vCPUs (AMD EPYC).", "LAK single point with spin, and hyperfine couplings, in VASP (167 atoms): 2,322 s on 16 vCPUs (AMD EPYC).", "HSE06 single point with spin, and hyperfine couplings, in VASP (167 atoms): 3,787 s on 32 vCPUs (AMD EPYC)."]}